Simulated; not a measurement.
{"formula": "LaCu2", "space_group": "P6/mmm", "property": "Bader charges", "method": {"name": "r²SCAN, with Bader's analysis of the density", "program": "our DFT code", "known_error": "In our tests on over 100 crystals, our DFT code's and VASP's mean charges of an element differed by 0.01 e in the median, and by about 0.3 e at most, in perchlorates, where our DFT code's match a calculation with all the electrons."}, "notes": ["A Bader charge is not an oxidation state: in a salt it's usually smaller, and in an alloy it also counts how the atoms share the space.", "Our own script averages the atoms' charges, and gives any maximum of the density on a bond between two like atoms of a non-metal or metalloid to those atoms.", "Electrons between the atoms, as in an electride, count as an atom's unless the density has a maximum there."], "values": {"mean_charges_e": {"La": 1.42, "Cu": -0.71}, "mean_basin_volumes_Å3": {"La": 22.8, "Cu": 19.6}}, "structure": {"cell": {"a": 4.297, "c": 3.872}, "sites": [["La", "1a", 0, 0, 0], ["Cu", "2d", "1/3", "2/3", 0.5]], "relaxed_in": "r²SCAN", "starting_structure": "a measured one from the Crystallography Open Database"}, "ground_state": {"method": "r²SCAN", "program": "our DFT code", "energy_above_hull_meV_per_atom": 0, "magnetic_order": "none"}, "run_times": {"this_property": ["Our DFT code, r²SCAN single point with Bader charges (3 atoms, 4,352 k-points): 6 s on 4 vCPUs (AMD EPYC)."]}}